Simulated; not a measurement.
{"material": "amorphous SiO₂/largely crystalline HfO₂ with an oxide layer of 75% Pb and 25% Ta", "family": "dipole layers between amorphous silica and largely crystalline hafnia", "design": {"dopant": "Pb", "codopant": "Ta", "share": 25}, "added_cations_1e14_per_cm2": {"Pb": 5.44, "Ta": 1.81}, "method": "Learned potentials made this structure. NEP89 quenched the two films, and PET-MAD relaxed them, and then, with every mass set to 25 u, melted the middle of the stack at 5000 K, held it at 3200 K for 4.5 ps, cooled it to 1400 K in 9 ps and then to 100 K, and relaxed it. r²SCAN at 500 eV (PAW, Γ point, dipole correction) then relaxed it for up to 12 steps, towards 0.12 eV/Å. Atoms tagged 0 stayed where the potentials put them, and those tagged 2 moved as one body. The undoped stacks' and crystalline oxides' values were calculated beforehand in the DFT code, with the same PAW files. A threshold shift is the vacuum step of a blank, which is the same stack with a layer of HfO₂, less this stack's.", "check_against_measurements": "This method missed its check: for six elements, differences between mean shifts were 0.32 V off, where 0.25 was allowed and predicting no change gives 0.44. That supports a large change's direction, and not its size. The other quantities are unchecked. No measured shift was compared for Pb.", "limits": "There is no silicon channel, gate metal or fixed charge, and the layer was put at the interface by hand. The potentials have no explicit long-range electrostatics. PET-MAD's energies favour large dipoles more than r²SCAN's do, so it probably exaggerates differences between layers. The slab's free faces can set its gap. The melt's height is fixed by an assumed volume for each oxide, which the added thickness mostly repeats.", "note": "This is one small glass. Its step scatters from glass to glass by 0.6 to 1.2 V, depending on the layer, so only the mean of many is a prediction. A state's shares are as the DFT code divides it among the atoms, and another division would give other shares.", "zero_of_the_shifts": "The blank only adds HfO₂ to HfO₂, which should shift nothing, yet its vacuum step lies 0.26 ± 0.05 V from that of the stack with no layer, for an unknown cause. So the zero of these shifts is unsure by about that much, and those from the blank were mostly more negative than the measured ones.", "threshold_shift_of_all_cells_V": {"mean": -0.718, "standard_error": 0.073, "cells": 128, "mean_from_the_stack_with_no_layer": -0.453}, "r2SCAN": {"vacuum_step_hafnia_less_silica_eV": -1.079, "slab_gap_eV": 3.455, "highest_filled_state_shares": {"O": 0.77, "Si": 0.01, "Hf": 0.03, "Pb": 0.19, "Ta": 0.0}, "lowest_empty_state_shares": {"O": 0.36, "Si": 0.01, "Hf": 0.02, "Pb": 0.58, "Ta": 0.03}, "threshold_shift_V": -0.29, "largest_force_left_eV_per_angstrom": 0.072, "dopants": {"Pb": {"effective_coordination_number": 2.97, "oxygen_bond_angstrom": 2.3, "share_of_its_oxygens_on_Si": 0.36, "share_of_its_oxygens_on_Hf": 0.5}, "Ta": {"effective_coordination_number": 4.26, "oxygen_bond_angstrom": 1.882, "share_of_its_oxygens_on_Si": 0.11, "share_of_its_oxygens_on_Hf": 0.67}}, "Si_O_Si_bridges": 44, "oxygens_on_one_Si": 8, "O_O_bonds": 0}, "structure_from_the_learned_potentials": {"cell_angstrom": [10.5, 10.5, 30.0], "elements": "O O Si O O O O Si Si O O Si O O O Si O O Si Si Si O O Si O O O Si O O Si Si O O O O O Si Si O O O Si Si O O Si O O Si O O O O O O O O O Si O Si Si O O O O Si Si O O Si Hf O O O Hf Hf O O O Hf O Hf O Hf Hf O O Hf Hf O O O O Hf O O O O Hf Hf O Hf Hf O O O O O O O O O Hf Hf Hf Hf O O O O O Hf O O Hf O O O O Hf O O O Hf Hf O O O Hf O O O O Pb O Pb O Pb O O O Pb Ta O Pb Ta O O Pb O O", "tags": "1000101110101100011011011111001100111011010100010001010111100101000010001122121211112122222221222112121221121122111212221221111111121222112212211111111111111111111", "positions_angstrom": [[8.469, 2.874, 13.118], [0.514, 7.755, 8.176], [7.578, 5.099, 6.214], [5.448, 2.96, 7.568], [10.334, 10.487, 11.211], [6.96, 9.418, 5.997], [8.976, 7.96, 11.56], [8.468, 3.494, 11.631], [2.618, 0.56, 9.596], [1.35, 4.02, 5.63], [3.897, 9.149, 13.106], [0.034, 3.964, 6.614], [1.3, 1.496, 9.755], [3.949, 7.865, 10.79], [3.249, 5.728, 5.86], [6.077, 6.374, 8.468], [7.47, 6.648, 5.64], [9.665, 6.254, 9.676], [10.245, 1.259, 10.168], [3.808, 7.034, 6.624], [5.591, 2.733, 11.052], [6.244, 9.403, 14.442], [5.039, 7.69, 5.795], [5.234, 8.41, 13.705], [0.314, 6.094, 12.081], [7.924, 10.388, 10.828], [5.68, 1.138, 10.702], [4.43, 7.07, 16.258], [6.71, 7.757, 7.901], [0.316, 5.029, 7.806], [6.578, 0.038, 9.935], [3.117, 8.948, 11.675], [4.504, 6.445, 7.998], [2.979, 3.756, 7.701], [8.53, 5.143, 11.728], [2.996, 10.439, 11.059], [9.664, 2.651, 10.812], [4.164, 3.02, 8.525], [9.453, 6.391, 11.258], [8.909, 9.89, 13.336], [4.05, 3.232, 5.377], [1.774, 6.134, 9.887], [5.555, 2.891, 5.962], [9.035, 9.626, 11.748], [9.461, 0.794, 8.808], [3.743, 1.508, 8.934], [9.966, 0.881, 7.279], [5.959, 9.078, 10.095], [0.534, 10.145, 6.966], [2.902, 4.169, 6.11], [2.411, 9.718, 8.705], [6.119, 6.424, 10.085], [6.595, 4.036, 5.45], [7.104, 3.259, 10.812], [0.008, 2.388, 7.002], [5.989, 7.689, 12.412], [4.844, 7.126, 14.645], [2.917, 5.639, 12.276], [1.748, 8.11, 11.806], [0.559, 6.25, 8.817], [9.084, 4.483, 6.049], [5.553, 7.736, 10.85], [1.488, 8.949, 7.62], [4.649, 3.574, 9.985], [8.576, 0.774, 6.468], [6.12, 1.372, 5.787], [6.996, 5.216, 7.75], [7.029, 0.372, 6.723], [1.8, 6.467, 11.516], [2.605, 8.134, 6.734], [6.599, 0.377, 8.348], [6.583, 7.89, 6.277], [10.06, 6.916, 17.43], [2.903, 8.945, 21.052], [6.501, 5.573, 24.615], [1.582, 0.325, 22.809], [3.642, 3.963, 20.259], [2.693, 9.072, 23.09], [5.427, 1.634, 20.048], [9.358, 3.823, 22.61], [7.055, 2.763, 16.759], [8.776, 7.428, 20.33], [8.483, 5.495, 17.104], [8.898, 3.771, 20.381], [4.058, 2.075, 24.579], [3.775, 0.359, 20.36], [0.106, 0.321, 24.196], [4.112, 0.326, 22.615], [9.307, 2.074, 24.57], [2.696, 2.074, 23.099], [7.942, 5.572, 23.087], [9.305, 5.577, 24.566], [6.502, 9.068, 24.615], [0.556, 5.227, 16.708], [1.249, 2.073, 24.623], [5.357, 0.319, 24.2], [4.109, 3.822, 22.615], [0.162, 8.563, 20.713], [1.745, 0.084, 19.483], [6.828, 3.82, 22.808], [1.687, 7.271, 20.062], [5.356, 7.32, 24.193], [8.225, 5.549, 21.013], [5.356, 3.821, 24.2], [7.944, 2.072, 23.092], [3.838, 8.51, 16.585], [8.875, 8.206, 18.466], [1.579, 3.823, 22.809], [5.082, 5.416, 20.408], [9.615, 2.732, 15.86], [9.356, 7.321, 22.604], [6.829, 0.321, 22.805], [2.513, 5.58, 20.971], [9.281, 0.399, 19.526], [5.484, 1.842, 17.866], [0.104, 3.822, 24.198], [4.908, 7.608, 20.602], [2.692, 5.574, 23.093], [1.248, 5.575, 24.617], [9.36, 0.326, 22.608], [6.7, 7.168, 19.659], [4.107, 7.32, 22.609], [6.501, 2.069, 24.619], [7.114, 0.357, 20.209], [4.831, 1.458, 15.96], [2.256, 4.058, 18.773], [0.214, 10.471, 20.709], [8.018, 2.097, 21.012], [2.894, 2.137, 20.979], [3.982, 0.392, 18.322], [9.843, 3.237, 18.707], [0.104, 7.322, 24.19], [7.997, 9.168, 21.049], [1.575, 7.323, 22.798], [4.059, 9.07, 24.565], [7.942, 9.071, 23.085], [2.532, 9.556, 17.676], [4.793, 3.756, 18.435], [6.826, 7.322, 22.798], [1.25, 9.069, 24.615], [6.162, 5.428, 18.696], [9.308, 9.073, 24.56], [4.057, 5.575, 24.57], [2.415, 3.172, 15.718], [3.284, 5.884, 16.308], [2.929, 1.095, 14.86], [6.95, 0.446, 18.24], [8.303, 7.877, 14.332], [7.468, 3.954, 19.011], [9.061, 10.203, 17.373], [9.754, 8.125, 15.921], [5.444, 9.563, 20.485], [5.662, 6.447, 17.061], [4.115, 4.639, 13.735], [8.705, 3.621, 17.211], [1.673, 0.092, 16.337], [6.502, 1.352, 14.462], [2.2, 4.496, 16.97], [3.579, 7.417, 19.199], [5.099, 2.883, 12.582], [10.143, 1.754, 13.971], [1.275, 7.958, 18.115], [10.391, 6.263, 19.556]]}, "structure_after_r2SCAN": {"cell_angstrom": [10.5, 10.5, 30.0], "elements": "O O Si O O O O Si Si O O Si O O O Si O O Si Si Si O O Si O O O Si O O Si Si O O O O O Si Si O O O Si Si O O Si O O Si O O O O O O O O O Si O Si Si O O O O Si Si O O Si Hf O O O Hf Hf O O O Hf O Hf O Hf Hf O O Hf Hf O O O O Hf O O O O Hf Hf O Hf Hf O O O O O O O O O Hf Hf Hf Hf O O O O O Hf O O Hf O O O O Hf O O O Hf Hf O O O Hf O O O O Pb O Pb O Pb O O O Pb Ta O Pb Ta O O Pb O O", "tags": "1000101110101100011011011111001100111011010100010001010111100101000010001122121211112122222221222112121221121122111212221221111111121222112212211111111111111111111", "positions_angstrom": [[8.37, 2.853, 13.05], [0.514, 7.755, 8.176], [7.578, 5.099, 6.214], [5.448, 2.96, 7.568], [10.29, 10.501, 11.21], [6.96, 9.418, 5.997], [8.97, 7.952, 11.512], [8.434, 3.493, 11.58], [2.612, 0.563, 9.593], [1.35, 4.02, 5.63], [3.808, 9.151, 13.109], [0.034, 3.964, 6.614], [1.294, 1.499, 9.749], [3.866, 7.851, 10.784], [3.249, 5.728, 5.86], [6.077, 6.374, 8.468], [7.47, 6.648, 5.64], [9.66, 6.244, 9.658], [10.238, 1.27, 10.165], [3.808, 7.034, 6.624], [5.593, 2.76, 11.027], [6.151, 9.333, 14.485], [5.039, 7.69, 5.795], [5.13, 8.387, 13.707], [0.289, 6.059, 12.056], [7.877, 10.335, 10.787], [5.666, 1.159, 10.702], [4.119, 7.01, 16.155], [6.71, 7.757, 7.901], [0.316, 5.029, 7.806], [6.524, 0.034, 9.927], [3.048, 8.946, 11.671], [4.504, 6.445, 7.998], [2.979, 3.756, 7.701], [8.498, 5.138, 11.696], [2.96, 10.441, 11.061], [9.654, 2.667, 10.782], [4.164, 3.02, 8.525], [9.431, 6.378, 11.236], [8.823, 9.861, 13.293], [4.05, 3.232, 5.377], [1.77, 6.133, 9.881], [5.555, 2.891, 5.962], [8.996, 9.613, 11.713], [9.461, 0.794, 8.808], [3.743, 1.508, 8.934], [9.966, 0.881, 7.279], [5.833, 9.103, 10.068], [0.534, 10.145, 6.966], [2.902, 4.169, 6.11], [2.411, 9.718, 8.705], [6.091, 6.451, 10.083], [6.595, 4.036, 5.45], [7.094, 3.275, 10.716], [0.008, 2.388, 7.002], [5.897, 7.718, 12.395], [4.672, 7.077, 14.583], [2.892, 5.644, 12.271], [1.68, 8.105, 11.805], [0.559, 6.25, 8.817], [9.084, 4.483, 6.049], [5.473, 7.75, 10.832], [1.488, 8.949, 7.62], [4.628, 3.594, 9.975], [8.576, 0.774, 6.468], [6.12, 1.372, 5.787], [6.996, 5.216, 7.75], [7.029, 0.372, 6.723], [1.772, 6.461, 11.509], [2.605, 8.134, 6.734], [6.599, 0.377, 8.348], [6.583, 7.89, 6.277], [9.752, 6.867, 17.35], [2.541, 8.904, 20.939], [6.149, 5.529, 24.499], [1.23, 0.281, 22.693], [3.292, 3.929, 20.124], [2.341, 9.028, 22.974], [5.096, 1.572, 19.96], [9.007, 3.78, 22.494], [6.784, 2.666, 16.664], [8.421, 7.382, 20.216], [8.124, 5.451, 17.075], [8.58, 3.72, 20.296], [3.707, 2.031, 24.463], [3.427, 0.31, 20.247], [-0.246, 0.278, 24.08], [3.76, 0.282, 22.499], [8.955, 2.031, 24.454], [2.344, 2.031, 22.983], [7.591, 5.529, 22.971], [8.954, 5.534, 24.45], [6.15, 9.024, 24.499], [0.182, 5.164, 16.569], [0.898, 2.029, 24.507], [5.006, 0.276, 24.084], [3.757, 3.778, 22.499], [-0.191, 8.534, 20.601], [1.404, 0.013, 19.349], [6.476, 3.777, 22.692], [1.351, 7.243, 19.961], [5.004, 7.276, 24.077], [7.851, 5.492, 20.885], [5.005, 3.777, 24.084], [7.593, 2.028, 22.976], [3.543, 8.459, 16.469], [8.52, 8.144, 18.35], [1.227, 3.779, 22.693], [4.738, 5.37, 20.302], [9.311, 2.692, 15.799], [9.004, 7.278, 22.488], [6.477, 0.278, 22.689], [2.164, 5.534, 20.852], [8.944, 0.33, 19.389], [5.167, 1.785, 17.772], [-0.248, 3.779, 24.082], [4.572, 7.554, 20.491], [2.341, 5.531, 22.977], [0.897, 5.532, 24.501], [9.009, 0.283, 22.492], [6.354, 7.122, 19.546], [3.755, 7.276, 22.493], [6.15, 2.025, 24.503], [6.764, 0.3, 20.123], [4.557, 1.474, 15.842], [1.97, 4.083, 18.585], [-0.129, 10.435, 20.587], [7.706, 2.037, 20.906], [2.541, 2.102, 20.848], [3.66, 0.347, 18.205], [9.566, 3.219, 18.642], [-0.248, 7.278, 24.074], [7.65, 9.114, 20.938], [1.224, 7.279, 22.682], [3.707, 9.027, 24.449], [7.591, 9.028, 22.969], [2.219, 9.507, 17.547], [4.502, 3.687, 18.353], [6.475, 7.278, 22.682], [0.899, 9.026, 24.499], [5.87, 5.345, 18.626], [8.956, 9.03, 24.444], [3.705, 5.532, 24.454], [2.074, 3.131, 15.53], [2.93, 5.86, 16.101], [2.709, 1.033, 14.704], [6.582, 0.356, 18.158], [8.16, 7.846, 14.214], [7.158, 3.824, 18.909], [8.638, 10.133, 17.245], [9.525, 8.093, 15.859], [5.09, 9.513, 20.399], [5.278, 6.328, 17.013], [4.011, 4.601, 13.75], [8.415, 3.583, 17.155], [1.432, 0.047, 16.179], [6.352, 1.407, 14.466], [1.853, 4.461, 16.775], [3.24, 7.388, 19.093], [5.126, 2.942, 12.559], [9.982, 1.705, 13.98], [0.95, 7.91, 18.014], [10.05, 6.224, 19.464]]}, "run_times": ["melt and quench of 2 cells with the learned potential PET-MAD, 64 runs (163 atoms): 2,686 to 6,185 s each on 4 vCPUs (AMD EPYC).", "r²SCAN relaxation, 128 runs (163 atoms): 104 to 767 s each on 16 vCPUs (AMD EPYC, Intel Xeon).", "HSE06 single point, 4 runs (163 atoms): 394 to 766 s each on 16 vCPUs (AMD EPYC, Intel Xeon)."]}